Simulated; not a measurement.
{"formula": "Fe2RhCu", "space_group": "I4/mmm", "property": "plasma frequency and Fermi velocity", "method": {"name": "r²SCAN", "program": "The DFT code and BoltzTraP2 26.3.1", "known_error": "In our tests on 28 metals, its plasma frequencies missed the measured ones by 13% in the median and were mostly too high, most of all in the magnets Fe and FeSn, at 1.7 and 2.6 times the measured."}, "notes": ["BoltzTraP2 interpolated the bands from 330 irreducible k-points. The sums over the Fermi surface are at 300 K, without spin–orbit coupling. The plasma frequency is Drude's, unscreened. All electrons are taken to have one mean free path λ, which isn't calculated. Correlations that make electrons heavier are left out.", "These are the figures of the magnetic order that is given, and can change much with that order.", "The remaining notes are on the crystal's structure and ground state.", "r²SCAN puts the magnetic metals Cr, Fe and Co too low in energy beside many of their compounds, so one that has been made can seem unstable, most of all where that element is among its competing phases.", "r²SCAN can give a metal moments that are too large, or that the real one lacks, and can choose the wrong order."], "caution": "The crystal's structure or ground state is in some doubt; see the notes after the results.", "structure": {"cell": {"a": 3.7, "c": 7.32}, "sites": [["Fe", "4d", 0, 0.5, 0.25], ["Rh", "2a", 0, 0, 0], ["Cu", "2b", 0, 0, 0.5]], "relaxed_in": "r²SCAN", "starting_structure": "a calculated one from the Alexandria database"}, "values": {"plasma_frequency_eV": 6.05, "rms_fermi_velocity_1e5_m_per_s": 5.68, "resistivity_times_mean_free_path_1e-16_ohm_m2": 9.06, "lowest_plasma_frequency_eV": 5.97, "highest_plasma_frequency_eV": 6.1, "resistivity_times_mean_free_path_along_best_axis_1e-16_ohm_m2": 8.66, "resistivity_times_mean_free_path_along_worst_axis_1e-16_ohm_m2": 9.98, "spin_polarisation_of_current_percent": 45}, "ground_state": {"method": "r²SCAN", "program": "dft", "energy_above_hull_meV_per_atom": 105, "magnetic_order": "ferromagnetic"}, "notes_on_the_results": {"notes": ["The plasma frequency is 6.10 eV in the ab plane and 5.97 along c, with a root mean square of 6.05.", "The resistivity times λ is 8.66 × 10⁻¹⁶ Ω m² in the ab plane and 9.98 along c, with a harmonic mean of 9.06.", "The mean plasma frequency is 5.16 eV for the majority spin and 3.17 eV for the minority spin, which add in squares. In these sums the two spins have 0.16 and 0.39 states per eV and atom, with root-mean-square velocities of 8.95 and 3.53 × 10⁵ m/s. With one relaxation time, the current's spin polarisation is 45%, in favour of the majority spin.", "The remaining notes are on the crystal's structure and ground state.", "The ground state leaves out spin–orbit coupling, which is strong on Rh, and can change or remove the moments, and with them the order and any gap."]}, "run_times": {"this_property": ["r²SCAN single point with band energies, 3 runs (4 atoms, 4,500 k-points, spin-polarised): from 13 s (bands at 153 k-points) to 17 s (bands at 330 k-points) on 16 vCPUs (AMD EPYC), summing to 44 s.", "BoltzTraP2, band interpolation and Boltzmann transport, 2 runs (4 atoms, 7 bands): 16 s (153 irreducible k-points) and 19 s (330 irreducible k-points) on 4 vCPUs (AMD EPYC).", "Together these used 14 vCPU-minutes."]}}